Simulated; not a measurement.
{"formula": "MnNb2S6", "space_group": "C2/m", "property": "lattice thermal conductivity", "of": {"temperature_K": 600}, "method": {"name": "the phonons' Boltzmann equation with three-phonon, four-phonon and isotope scattering but none by spins, and wave-like tunnelling between branches, on forces from r²SCAN+rVV10", "program": "The DFT code, phono3py 4.13 and FourPhonon 1.3, with our own scripts for the force constants", "known_error": "In our test of r²SCAN+rVV10 near 300 K on 14 crystals of layers or chains, and none of molecules, it was typically a factor of 1.4 from the measured value, and mostly too high. None of those was a metal or a magnet, or held hydrogen."}, "notes": ["The crystal is taken as perfectly ordered, and any mixing of its elements on one kind of site, as in a solid solution, would usually lower the conductivity, and greatly if their masses differ widely.", "The conductivity is a mean over directions, for the perfect lattice as it is at 0 K, whether or not that survives to this temperature.", "The force constants were fitted to the forces in 78 randomly displaced supercells, without the long-range forces of Born charges, for which the crystal's gap in r²SCAN+rVV10 is too narrow.", "Across weak bonds the value is the least sure: in three layered crystals, other random supercells moved it by 11 to 24%, and the ratio of the best direction to the worst by up to 37%.", "The strongest bonds set the cubic forces' share, which says little of a loosely held atom.", "The carriers' medians are weighted by the heat that each mode carries, and that of the free path needn't be the product of the other two. These medians follow whichever modes still carry the heat, so more scattering can raise them.", "The carriers' speed along a direction is only its part that way, and the figures that name no direction are of the mean.", "Branches are counted from the lowest at each wavevector.", "The phonons' mesh has 1,330 wavevectors, and a listed mode's share of the heat is that of all its equivalent wavevectors together. The modes nearest Γ also stand for the longer waves that the mesh misses, so their shares, and those of the lowest frequencies, depend on the mesh.", "Tunnelling between branches is in the conductivity, and is left out of the shares of the heat and of the medians.", "An element's sites are numbered in the order in which the structure lists them.", "The heat capacity and the diffusivity too are the vibrations' alone.", "Wavevectors q are in the reciprocal axes of the conventional cell.", "The remaining notes are on the crystal's structure and ground state.", "r²SCAN+rVV10 can choose the wrong magnetic order, or give one to a crystal that really has none."], "caution": "The crystal's structure or ground state is in some doubt; see the notes after the results.", "structure": {"cell": {"a": 12.068, "b": 3.291, "c": 9.931, "beta": 117.37}, "sites": [["Mn", "2a", 0, 0, 0], ["Nb", "4i", 0.3208, 0, 0.7106], ["S", "4i", 0.0063, 0, 0.2331], ["S", "4i", 0.2121, 0, 0.1227], ["S", "4i", 0.3367, 0, 0.458]], "relaxed_in": "r²SCAN+rVV10", "starting_structure": "a calculated one from the Alexandria database"}, "values": {"conductivity_W_per_m_K": 7.9, "conductivity_by_axis_W_per_m_K": {"a": 1.5, "b": 14, "c": 6.2}, "principal_conductivities_W_per_m_K": [1.3, 9.0, 14], "isotopically_pure_conductivity_W_per_m_K": 7.9, "conductivity_in_100_nm_grains_W_per_m_K": 5.2, "conductivity_by_axis_within_one_100_nm_grain_W_per_m_K": {"a": 0.83, "b": 9.7, "c": 3.6}, "frequency_below_which_heat_is_carried_in_100_nm_grains_cm-1": {"50%": 76, "90%": 196}, "percent_of_heat_by_the_lowest_three_branches_in_100_nm_grains": 64, "lattice_thermal_diffusivity_mm2_per_s": 3.8, "isochoric_heat_capacity_MJ_per_m3_K": 2.06, "heat_carriers": {"median_free_path_nm": 39, "median_speed_km_per_s": 3.1, "median_lifetime_ps": 11, "percent_of_heat_capacity_that_carries_half_the_heat": 1.5}, "heat_carriers_along_the_best_direction": {"median_speed_km_per_s": 2.8, "median_lifetime_ps": 7.2, "percent_of_heat_capacity_that_carries_half_the_heat": 1.6}, "heat_carriers_along_the_worst_direction": {"median_speed_km_per_s": 1.6, "median_lifetime_ps": 32, "percent_of_heat_capacity_that_carries_half_the_heat": 0.14}, "frequency_below_which_heat_is_carried_cm-1": {"50%": 60, "90%": 161}, "percent_of_heat_by_frequency_cm-1": {"0 to 25": 9, "25 to 50": 32, "50 to 75": 21, "75 to 100": 14, "100 to 125": 9, "125 to 150": 4, "150 to 175": 3, "175 to 200": 2, "200 to 225": 2, "over 225": 5}, "percent_of_heat_by_branch": {"1": 18, "2": 25, "3": 31, "4": 6, "5": 6, "6": 3, "7 to 27": 11}, "modes_that_carry_the_most_heat": [{"branch": 3, "at": "q = (1/5, 0, 0)", "equivalent_wavevectors": 2, "frequency_cm-1": 25, "speed_km_per_s": 5.5, "lifetime_ps": 91, "percent_of_heat": 2.5}, {"branch": 3, "at": "q = (1/5, 1/19, −1/7)", "equivalent_wavevectors": 4, "frequency_cm-1": 39, "speed_km_per_s": 6.2, "lifetime_ps": 33, "percent_of_heat": 1.9}, {"branch": 3, "at": "q = (0, 0, 1/7)", "equivalent_wavevectors": 2, "frequency_cm-1": 35, "speed_km_per_s": 6.3, "lifetime_ps": 51, "percent_of_heat": 1.7}, {"branch": 3, "at": "q = (1/5, 1/19, 0)", "equivalent_wavevectors": 4, "frequency_cm-1": 40, "speed_km_per_s": 6.0, "lifetime_ps": 29, "percent_of_heat": 1.5}, {"branch": 2, "at": "q = (1/5, 1/19, 0)", "equivalent_wavevectors": 4, "frequency_cm-1": 28, "speed_km_per_s": 4.2, "lifetime_ps": 54, "percent_of_heat": 1.4}, {"branch": 3, "at": "q = (0, 1/19, 0)", "equivalent_wavevectors": 2, "frequency_cm-1": 36, "speed_km_per_s": 6.6, "lifetime_ps": 36, "percent_of_heat": 1.4}, {"branch": 3, "at": "q = (0, 1/19, 1/7)", "equivalent_wavevectors": 4, "frequency_cm-1": 44, "speed_km_per_s": 5.7, "lifetime_ps": 25, "percent_of_heat": 1.2}, {"branch": 2, "at": "q = (1/5, 1/19, −1/7)", "equivalent_wavevectors": 4, "frequency_cm-1": 23, "speed_km_per_s": 3.6, "lifetime_ps": 59, "percent_of_heat": 1.2}], "heat_capacity_weighted_anharmonic_linewidth_percent_of_frequency": 2.2, "cubic_forces_at_classical_thermal_displacements_percent_of_harmonic": 21, "four_phonon_percent_of_heat_carrying_phonons_scattering": 7, "tunnelling_percent_of_conductivity": 2}, "ground_state": {"method": "r²SCAN+rVV10", "program": "dft", "energy_above_hull_meV_per_atom": 77, "magnetic_order": "antiferromagnetic"}, "notes_on_the_results": {"notes": ["The direction of the lowest principal value lies 9° from a.", "The forces are those of the antiferromagnetic state that was calculated, at 0 K. Its spins then have less symmetry than the crystal, so the fit averages the force constants over their domains, and misses the harmonic forces by 1.4%. Heat that the spins carry is left out, and so is their scattering of phonons. That scattering would lower the lattice's part, above all where the spins are disordered. In our test at 300 K, MnF₂, MnO and MnTe, and NiO and Fe₂O₃ with a U, came out at 0.7 to 1.4 times their measured conductivities, but Cr₂O₃ at 3.4 times.", "The conductivity would be 9% higher without four-phonon scattering, and 4% lower in the relaxation-time approximation.", "Our own correction for the longest sound waves, which phono3py's mesh samples poorly, gives 9% of the conductivity.", "The grains' walls are taken to scatter every phonon. The conductivity in grains includes 0.19 W/(m K) of tunnelling, which was calculated again with the walls' scattering added to the modes' widths. The values by axis within one grain include tunnelling.", "By the fitted force constants, the lowest optical mode at Γ is 91 cm⁻¹, moving the atoms mostly along b, with 61% of its kinetic energy on Nb and 39% on S (26% on S2); and the lowest mode of the waves that double the cell, at q = (1, 0, 1/2), is 31 cm⁻¹, moving the atoms mostly along b, with 44% of its kinetic energy on Nb, 44% on S (16% on S3 and 15% on S1) and 13% on Mn. Under 40 cm⁻¹ the fit can be off by tens of cm⁻¹, and can hide a weak instability. A mode can be low because its atoms are heavy, so these shares needn't show which atom is held most loosely.", "A separate calculation of its harmonic spectrum, by frozen waves, found no imaginary mode at its own wavevectors.", "The remaining notes are on the crystal's structure and ground state.", "Calculated moments can open a gap as narrow as this crystal's in one that is really a metal, as r²SCAN's do in TaSe₂, though a real gap may also be wider."]}, "run_times": {"this_property": ["Drawing of randomly displaced supercells: 2 s on 4 vCPUs (AMD EPYC).", "r²SCAN+rVV10 single point, 82 runs (spin-polarised): from 34 s (54 atoms, 18 k-points) to 6.0 min (90 atoms, 48 k-points) on 16 vCPUs (AMD EPYC), summing to 2.1 h.", "phono3py and FourPhonon, phonon Boltzmann transport with three-phonon scattering and randomly sampled four-phonon processes, after a fit of force constants to given forces (9 atoms, 1,330 three-phonon q-points): 7.3 min on 16 vCPUs (AMD EPYC).", "Together these used 35 vCPU-hours."]}}